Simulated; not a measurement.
{"formula": "Bi3SbTe6", "space_group": "R-3m", "property": "point defect", "of": {"defect": "N on Te's site", "site": ["Te", "6c", 0, 0, 0.2126]}, "method": {"name": "HSE06 supercell at one k-point, with the atoms relaxed from where r²SCAN+rVV10 left them after a search in PBEsol, and corrected for its size, with r²SCAN+rVV10's changes of energy in a larger supercell of 120 atoms", "program": "VASP 6.6.1, with our DFT code for the band gap and the permittivities, our DFT code for the step to the valence-band top and the gap's change on relaxing, and pydefect 0.10.1 for the correction", "known_error": "Only two deep acceptors' levels were checked, which were 0.06 and 0.13 eV deeper than measured; those tests had no larger supercell and no relaxation in the hybrid. Any check of this hybrid's levels against measurement, here or in the notes, used r²SCAN's step from the supercell's highest filled level to the valence-band top. None was repeated with the hybrid's own step, which is used here. That step is calculated in our DFT code, and is taken to be the same in VASP."}, "notes": ["Only the nearest neighbours are listed, so longer bonds may be left out. An element's sites are numbered in the order in which the structure lists them.", "A shallow level's depth isn't the hybrid's own, since the model takes its mass and permittivity from the study in r²SCAN.", "The remaining notes are on the crystal's structure and ground state.", "The ground state's band edges weren't searched for again with spin–orbit coupling, so its gap with that may be too wide. The ground state's two gaps alone don't show whether spin–orbit coupling has inverted the bands.", "Without spin–orbit coupling, the gap in r²SCAN+rVV10 of a compound of Pb, Bi or Po can be far wider than the real one, as it is in PbTe and Bi₂Te₃.", "With spin–orbit coupling a gap in r²SCAN+rVV10 is usually too narrow, unless the bands are inverted, so it needn't be nearer the real one than the gap without."], "values": {"host_band_gap_eV": 0.74, "stable_charges": [0, -1], "transition_levels": [{"charges": "0/-1", "above_valence_band_eV": 0.0, "below_conduction_band_eV": 0.74, "kind": "shallow acceptor"}]}, "structure": {"cell": {"a": 8.737, "c": 31.327}, "sites": [["Bi", "18h", 0.1659, 0.8341, 0.7316], ["Sb", "6c", 0, 0, 0.3972], ["Te", "3a", 0, 0, 0], ["Te", "6c", 0, 0, 0.2126], ["Te", "9e", 0.5, 0, 0], ["Te", "18h", 0.162, 0.838, 0.5481]], "relaxed_in": "r²SCAN+rVV10", "starting_structure": "an ordered model of a disordered alloy, made by putting other elements into a structure from the Materials Project or the Crystallography Open Database and relaxing it with the learned potential PET-OMat"}, "ground_state": {"method": "r²SCAN+rVV10", "program": "our DFT code", "energy_above_hull_meV_per_atom": 0, "magnetic_order": "none"}, "notes_on_the_results": {"notes": ["Charges from +3 to −3 were calculated, in a supercell of 60 atoms whose images lie 11.6 Å apart. There, at one mean-value k-point, away from Γ, VASP relaxed 78 defect structures with PBEsol, and then, with r²SCAN+rVV10, the best at each charge that the defect held. A relaxation stops, often at its first step in the second functional, once it is predicted to gain under 4 meV more in the first or 8 meV in the second, and that gain is counted. One that runs out of steps may have up to 50 meV left. The size correction (after Kumagai and Oba) uses a static permittivity of 25 to 124 by axis. Each of three sites of Te had its own search through the charges. The numbers here are for the site Te2, on which the defect costs least in r²SCAN+rVV10, to within 0.05 eV, at a charge of −1. Of the four sites that Te has, only three were calculated.", "VASP then relaxed the perfect cell and six of the defect's structures in HSE06, on the same lattice but without dispersion forces. The perfect cell's atoms moved by up to 0.05 Å, which gained 0.08 eV, and the defect's structures were given the same moves beforehand. The valence-band top is the perfect cell's highest level, moved by HSE06's own step from its k-point to the true top. The gap of 0.74 eV is HSE06's by our DFT code on r²SCAN's structure, plus the 0.03 eV by which relaxing widened it in the crystal's own cell. These values leave out spin–orbit coupling, which narrows the ground state's gap by 0.41 eV. The step from the perfect cell's highest filled level to the valence-band top is 0.36 eV, by two HSE06 runs in our DFT code: the relaxed perfect supercell at its one k-point, and the crystal's own cell on a k-mesh, with its atoms given that part of the supercell's moves which keeps the crystal's symmetry. Having only one k-point shifts that level, usually downwards through the exact exchange, and counting the step from it cancels that error.", "With r²SCAN+rVV10, VASP also relaxed the states that are stable or nearly so in a larger supercell, of 120 atoms whose images lie 16.9 Å apart, and corrected them likewise. That changed their energies by −0.04 eV at −1. HSE06 wasn't run in that cell, and its energies at those charges are given the same changes.", "As the Fermi level rises through the gap, the defect's charge goes from 0 to −1. (0/−1) is shallow: no deeper state of its hole was found, and a hydrogen-like model with a calculated band mass of 0.2 free-electron masses binds it by under 0.01 eV. No positive state was found to be stable in the gap (though the crossing (+3/−1) lies only 0.11 eV inside the valence band).", "Counting from the valence-band top, the study from r²SCAN+rVV10's energies, in HSE06's gap of 0.71 eV on r²SCAN's structure, has (0/−1) shallow, under 0.01 eV from the valence-band top by a hydrogen-like model.", "At a charge of −1, it has 3 Bi at 2.24 Å, where Te had 3 Bi at 3.04 Å, and lies 1.0 Å off the site.", "At a charge of +3 it can rearrange, but the best such structure that was found misses being stable by 0.43 eV where it comes nearest: it has 1 Te at 2.04 Å and 3 Bi at 2.33 to 2.88 Å, where Te had 3 Bi at 3.04 Å, and lies 1.0 Å off the site, and one Te atom has moved 2.5 Å towards the defect's site.", "The defect's own relaxation in HSE06 gained 0.16 eV at +3, 0.12 eV at +2, 0.05 eV at +1, 0.05 eV at 0 and 0.01 eV at −1.", "The levels on the other sites are only for information, and are from r²SCAN+rVV10's energies in the first supercell, counted from HSE06's valence-band top. On Te3 it costs 0.20 eV more in mid-gap, and has (0/−1) not settled; (−1/−3) unsettled at 0.61 eV. On Te1 it costs 0.76 eV more in mid-gap, and has (0/−1) not settled; (−1/−3) unsettled at 0.41 eV. So a lower state on another site may have been missed.", "These further numbers aren't settled. Another state at a charge of 0 isn't counted, since some of the charge is in a band. If it is counted, then by HSE06's own states, at +3, +2, +1, 0 and −1, (0/−1) lies 0.27 eV inside the valence band. The energy of so spread a hole depends on the cell. At its one k-point, the perfect crystal's highest filled level lies 0.36 eV below the valence-band top, and the hole gains up to 0.06 eV by exchange with itself."]}, "run_times": {"this_property": ["Our DFT code, r²SCAN single point (20 atoms, 16 k-points): 9 s on 4 vCPUs (AMD EPYC).", "Our DFT code, r²SCAN single point (20 atoms, 108 k-points): 12 s on 16 vCPUs (AMD EPYC).", "Our DFT code, r²SCAN single point with band energies, 2 runs (20 atoms, 36 k-points): 12 s (bands at 14 k-points) and 15 s (bands at 39 k-points) on 16 vCPUs (AMD EPYC).", "Our DFT code, r²SCAN single point with band energies (20 atoms, 36 k-points, bands at 4 k-points): 22 s on 4 vCPUs (AMD EPYC).", "Our DFT code, HSE06 single point with band energies (20 atoms, 25 k-points, bands at 5 k-points): 4.0 min on 32 vCPUs (AMD EPYC).", "Our DFT code, r²SCAN DFPT Γ-point phonons, permittivity and Born charges with their ground state (20 atoms, 108 k-points, 108-point k-mesh for the density and further k-points of its own for the field's response): 15 min on 16 vCPUs (Intel Xeon).", "pydefect, finite-size charge corrections, 83 runs: 2 to 4 s each on 4 vCPUs, summing to 3.5 min.", "Our DFT code, HSE06 single point of the perfect supercell for the step to the valence-band top (60 atoms, 1 k-point): 62 s on 16 vCPUs (Intel Xeon).", "Our DFT code, HSE06 single point with band edges, on the relaxed atoms, for the step to the valence-band top (20 atoms, 48 k-points): 1.8 min on 16 vCPUs (Intel Xeon).", "Our DFT code, HSE06 single point with band edges for the step to the valence-band top (20 atoms, 48 k-points): 1.8 min on 16 vCPUs (Intel Xeon).", "Its runs, timed or not, include those on the perfect crystal, and the semilocal search for the defect's structures."]}}